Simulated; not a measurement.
{"formula": "BaAg2AsTe4", "space_group": "I222", "property": "Bader charges", "method": {"name": "r²SCAN+rVV10, with Bader's analysis of the density", "program": "our DFT code", "known_error": "In our tests on over 100 crystals, our DFT code's and VASP's mean charges of an element differed by 0.01 e in the median, and by about 0.3 e at most, in perchlorates, where our DFT code's match a calculation with all the electrons."}, "notes": ["A Bader charge is not an oxidation state: in a salt it's usually smaller, and in an alloy it also counts how the atoms share the space.", "Our own script averages the atoms' charges, and gives any maximum of the density on a bond between two like atoms of a non-metal or metalloid to those atoms.", "Electrons between the atoms, as in an electride, count as an atom's unless the density has a maximum there.", "The values leave out spin–orbit coupling."], "values": {"mean_charges_e": {"Ag": 0.13, "Ba": 1.42, "As": 0.13, "Te": -0.45}, "mean_basin_volumes_Å3": {"Ag": 23.6, "Ba": 28.4, "As": 22.8, "Te": 39.4}}, "structure": {"cell": {"a": 7.488, "b": 7.873, "c": 8.696}, "sites": [["Ag", "4i", 0, 0, 0.3311], ["Ba", "2b", 0.5, 0, 0], ["As", "2d", 0, 0.5, 0], ["Te", "8k", 0.2037, 0.2975, 0.1771]], "relaxed_in": "r²SCAN+rVV10", "starting_structure": "a calculated one from the Alexandria database"}, "ground_state": {"method": "r²SCAN+rVV10", "program": "our DFT code", "energy_above_hull_meV_per_atom": 97, "magnetic_order": "none"}, "run_times": {"this_property": ["Our DFT code, r²SCAN+rVV10 single point with Bader charges (8 atoms, 7×7×7 k-mesh): 12 s on 16 vCPUs (AMD EPYC)."]}}